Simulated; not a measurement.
{"material": "amorphous AlBO₃ on InGaAs₂", "family": "amorphous insulators on silicon, germanium and other cubic channels", "design": {"channel": "InGaAs2", "host": "Al", "guest": "B", "share": 0.5, "nitrogen": 0}, "what": "one cell of amorphous AlBO₃", "formula": "Al26B26O78", "method": "Quenched from the melt with the learned potential PET-MAD, which also gave the vibrations, and relaxed with its cell in r²SCAN (our DFT code). The gap with vibrations is from one snapshot, so its difference from the gap at rest is noisy. A gap is at Γ. It passes over one filled level for every 20 anions, and up to as many empty ones that are spread over fewer than ten atoms. The optical permittivity is from r²SCAN in VASP.", "check_against_measurements": {"summary": "This method failed its check, against internal photoemission from one group on 12 channels and photoemission from seven groups on silicon. Between channels, a change in the insulator's conduction edge over the channel's valence edge was 0.68 eV off (root mean square), where 0.5 was allowed and predicting no change gives 0.70. A change of insulator was 0.69 eV off for electrons, against 0.64, and 0.87 for holes, against 0.92. Without silica, both were about twice as far off as predicting no change. Against internal photoemission, the conduction edges of insulators other than silica lay 0.5 eV too low on silicon, on average, and 0.5 eV too high on germanium. Barriers for holes were 0.7 eV too high on average, and Al₂O₃'s and HfO₂'s on silicon 0.9 to 2.3 eV too high. Nine of the alloy channels weren't compared, SiGe among them. The channel's gap, which the barrier for electrons subtracts, is unchecked, as are the density, the permittivity and the bonds.", "properties": {}}, "caveats": ["By our own rule, a cell is partly crystallised if its cations' strongest Bragg peak is over half a perfect crystal's. Glassy ones have 0.15 to 0.4 of it, and some lie between.", "The hybrid's gaps of these glasses can miss those of real films by about 2 eV either way. Silica's is 9.9 eV against a measured 8.9 (Afanas'ev and Stesmans, 2000)."], "quench_ps": 14.1, "partly_crystallised": false, "density_g_cm3": 2.239, "optical_permittivity_zz": 2.269, "gap_ev": {"r2scan": 5.013, "hse06": 6.128, "dielectric_dependent_pbe0": 8.807, "dielectric_dependent_pbe0_with_vibrations": 8.503}, "cations": {"Al": {"anions_around": 4.231, "median_bond_angstrom": 1.79}, "B": {"anions_around": 3.038, "median_bond_angstrom": 1.378}}, "largest_force_left_ev_angstrom": 0.046, "structure_from_learned_potential": {"lattice_angstrom": [[11.836, 0.0, 0.0], [0.0, 11.836, 0.0], [0.0, 0.0, 11.836]], "sites_fractional": [["Al", 0.8761, 0.6544, 0.4121], ["Al", 0.1158, 0.5401, 0.7943], ["B", 0.091, 0.2072, 0.2066], ["O", 0.4829, 0.7041, 0.8417], ["O", 0.9387, 0.2986, 0.7162], ["Al", 0.9175, 0.1659, 0.0412], ["B", 0.7353, 0.56, 0.2606], ["Al", 0.8166, 0.7313, 0.9564], ["O", 0.2718, 0.0846, 0.6442], ["O", 0.7547, 0.701, 0.4805], ["O", 0.7488, 0.3308, 0.2181], ["Al", 0.6046, 0.4363, 0.8987], ["O", 0.393, 0.3697, 0.0916], ["O", 0.7515, 0.2215, 0.7159], ["O", 0.4874, 0.1379, 0.7676], ["O", 0.5611, 0.8646, 0.2839], ["O", 0.8952, 0.6734, 0.059], ["B", 0.4579, 0.8191, 0.8517], ["B", 0.4822, 0.2519, 0.7989], ["O", 0.813, 0.6896, 0.8111], ["Al", 0.2143, 0.5059, 0.5312], ["O", 0.6414, 0.5046, 0.577], ["O", 0.5162, 0.9005, 0.0955], ["O", 0.6306, 0.5258, 0.7773], ["O", 0.3378, 0.6937, 0.6551], ["Al", 0.7741, 0.4031, 0.0875], ["O", 0.3437, 0.8373, 0.8655], ["O", 0.9659, 0.5438, 0.4825], ["O", 0.4236, 0.1351, 0.0783], ["B", 0.2891, 0.9398, 0.4339], ["O", 0.224, 0.6186, 0.8616], ["O", 0.1822, 0.9515, 0.8951], ["O", 0.5096, 0.6972, 0.4686], ["Al", 0.9864, 0.1637, 0.6385], ["O", 0.8398, 0.877, 0.9512], ["O", 0.5595, 0.2456, 0.3619], ["B", 0.188, 0.0446, 0.5751], ["O", 0.5375, 0.8966, 0.8385], ["O", 0.2969, 0.0188, 0.3497], ["Al", 0.8817, 0.2914, 0.2765], ["Al", 0.7287, 0.8077, 0.5866], ["O", 0.8135, 0.038, 0.0755], ["B", 0.5385, 0.8235, 0.1786], ["Al", 0.6308, 0.6091, 0.476], ["O", 0.9641, 0.0413, 0.9597], ["O", 0.6934, 0.0318, 0.7451], ["O", 0.7412, 0.0728, 0.5067], ["Al", 0.3861, 0.168, 0.6474], ["B", 0.9096, 0.9428, 0.6902], ["Al", 0.0438, 0.2853, 0.8298], ["O", 0.0595, 0.6651, 0.2312], ["Al", 0.3606, 0.7048, 0.5141], ["B", 0.8154, 0.152, 0.4625], ["Al", 0.0648, 0.015, 0.8435], ["O", 0.9134, 0.631, 0.6483], ["Al", 0.5202, 0.8387, 0.4172], ["O", 0.7979, 0.1833, 0.3495], ["O", 0.6463, 0.123, 0.1609], ["B", 0.8215, 0.3138, 0.7086], ["O", 0.9905, 0.6044, 0.8314], ["O", 0.0881, 0.0943, 0.5612], ["O", 0.0007, 0.9199, 0.7513], ["O", 0.1928, 0.7397, 0.0857], ["B", 0.2927, 0.9375, 0.8944], ["O", 0.9748, 0.7622, 0.3953], ["B", 0.7706, 0.1064, 0.7162], ["O", 0.779, 0.2222, 0.0305], ["Al", 0.6677, 0.2186, 0.2723], ["Al", 0.5815, 0.0341, 0.8368], ["O", 0.0709, 0.15, 0.7785], ["B", 0.3407, 0.1107, 0.9988], ["Al", 0.211, 0.6114, 0.013], ["O", 0.8491, 0.5931, 0.2774], ["O", 0.2111, 0.9453, 0.5163], ["O", 0.9222, 0.4273, 0.1265], ["B", 0.9071, 0.6425, 0.7666], ["O", 0.366, 0.0235, 0.9274], ["O", 0.9501, 0.3858, 0.3586], ["O", 0.3928, 0.2971, 0.7334], ["O", 0.1445, 0.2981, 0.1561], ["B", 0.2534, 0.1137, 0.297], ["O", 0.9712, 0.2021, 0.1863], ["O", 0.2685, 0.6125, 0.4509], ["O", 0.3998, 0.4913, 0.7838], ["O", 0.8796, 0.0652, 0.6945], ["O", 0.6312, 0.0758, 0.9734], ["B", 0.7175, 0.1211, 0.0543], ["B", 0.8693, 0.9739, 0.993], ["O", 0.7361, 0.4325, 0.954], ["O", 0.8977, 0.2, 0.5201], ["B", 0.9962, 0.5757, 0.5946], ["B", 0.4116, 0.4742, 0.053], ["B", 0.0478, 0.7579, 0.3126], ["O", 0.3382, 0.5588, 0.0543], ["O", 0.1257, 0.4025, 0.8393], ["O", 0.639, 0.7399, 0.6739], ["B", 0.1396, 0.7483, 0.1808], ["B", 0.0183, 0.44, 0.4285], ["O", 0.9993, 0.2736, 0.9721], ["O", 0.1232, 0.417, 0.4555], ["O", 0.2513, 0.1792, 0.0072], ["O", 0.7073, 0.5362, 0.1489], ["O", 0.4463, 0.2076, 0.5235], ["O", 0.6358, 0.9002, 0.5021], ["O", 0.6706, 0.6894, 0.957], ["O", 0.1283, 0.8293, 0.266], ["O", 0.2949, 0.4255, 0.6219], ["Al", 0.6385, 0.6799, 0.8051], ["Al", 0.312, 0.2548, 0.1277], ["O", 0.8493, 0.8763, 0.6246], ["O", 0.523, 0.5032, 0.0098], ["B", 0.3607, 0.4144, 0.7117], ["O", 0.6622, 0.5511, 0.3444], ["O", 0.1006, 0.5506, 0.6372], ["Al", 0.5371, 0.0425, 0.0912], ["O", 0.5493, 0.0606, 0.4387], ["Al", 0.6048, 0.6184, 0.0696], ["Al", 0.3574, 0.6363, 0.7851], ["B", 0.645, 0.0151, 0.4815], ["Al", 0.0546, 0.3831, 0.0609], ["O", 0.3697, 0.8517, 0.4434], ["O", 0.1372, 0.1225, 0.2674], ["O", 0.095, 0.5257, 0.0597], ["O", 0.3215, 0.1966, 0.2637], ["O", 0.5412, 0.7106, 0.1591], ["Al", 0.9607, 0.5799, 0.143], ["O", 0.7784, 0.4179, 0.6945], ["B", 0.5155, 0.1767, 0.4401], ["O", 0.5489, 0.3049, 0.8677], ["B", 0.681, 0.4818, 0.6787]]}, "structure_after_r2scan": {"lattice_angstrom": [[11.833, -0.01, -0.038], [-0.01, 11.637, 0.09], [-0.038, 0.09, 12.011]], "sites_fractional": [["Al", 0.8742, 0.6482, 0.4087], ["Al", 0.1152, 0.5392, 0.7901], ["B", 0.0935, 0.2069, 0.2082], ["O", 0.4822, 0.7039, 0.8404], ["O", 0.9379, 0.298, 0.7195], ["Al", 0.9205, 0.1659, 0.0427], ["B", 0.7337, 0.5554, 0.2573], ["Al", 0.8155, 0.7302, 0.953], ["O", 0.2768, 0.0867, 0.6398], ["O", 0.7544, 0.6937, 0.4792], ["O", 0.7506, 0.3307, 0.2186], ["Al", 0.6032, 0.4389, 0.899], ["O", 0.3801, 0.38, 0.083], ["O", 0.752, 0.2169, 0.7194], ["O", 0.4926, 0.137, 0.7677], ["O", 0.5622, 0.865, 0.285], ["O", 0.8948, 0.675, 0.0565], ["B", 0.4576, 0.8193, 0.8561], ["B", 0.4835, 0.2515, 0.8009], ["O", 0.8133, 0.6891, 0.8101], ["Al", 0.2127, 0.5069, 0.5346], ["O", 0.6369, 0.501, 0.5774], ["O", 0.5115, 0.9089, 0.1011], ["O", 0.6269, 0.5259, 0.775], ["O", 0.3399, 0.6945, 0.6546], ["Al", 0.7736, 0.3964, 0.0839], ["O", 0.3426, 0.8362, 0.8674], ["O", 0.9621, 0.5378, 0.4846], ["O", 0.4226, 0.145, 0.0696], ["B", 0.2936, 0.9424, 0.4358], ["O", 0.218, 0.6246, 0.857], ["O", 0.1779, 0.9454, 0.8996], ["O", 0.5101, 0.6932, 0.4668], ["Al", 0.987, 0.1639, 0.6403], ["O", 0.831, 0.879, 0.9515], ["O", 0.5657, 0.243, 0.365], ["B", 0.1905, 0.0465, 0.5743], ["O", 0.5383, 0.8977, 0.8513], ["O", 0.3046, 0.0224, 0.3522], ["Al", 0.8853, 0.2925, 0.2736], ["Al", 0.7323, 0.8017, 0.5841], ["O", 0.8139, 0.0404, 0.0759], ["B", 0.5398, 0.8276, 0.1797], ["Al", 0.6294, 0.6012, 0.4705], ["O", 0.9624, 0.0399, 0.9604], ["O", 0.6974, 0.0235, 0.7488], ["O", 0.7419, 0.0752, 0.5078], ["Al", 0.3916, 0.1702, 0.6478], ["B", 0.9105, 0.9359, 0.6898], ["Al", 0.046, 0.2832, 0.8308], ["O", 0.0584, 0.6617, 0.2287], ["Al", 0.3625, 0.7042, 0.5155], ["B", 0.8181, 0.1545, 0.4644], ["Al", 0.0606, 0.009, 0.846], ["O", 0.9074, 0.623, 0.6492], ["Al", 0.5226, 0.8378, 0.4165], ["O", 0.8036, 0.1824, 0.3509], ["O", 0.647, 0.1273, 0.1602], ["B", 0.8207, 0.3121, 0.7111], ["O", 0.9875, 0.5954, 0.8295], ["O", 0.089, 0.0951, 0.5655], ["O", 0.9968, 0.9109, 0.7571], ["O", 0.1843, 0.7451, 0.0825], ["B", 0.2889, 0.9361, 0.8973], ["O", 0.9753, 0.7559, 0.3916], ["B", 0.773, 0.1005, 0.7176], ["O", 0.7827, 0.229, 0.0341], ["Al", 0.672, 0.2169, 0.2753], ["Al", 0.5874, 0.0347, 0.84], ["O", 0.0697, 0.1458, 0.7803], ["B", 0.3353, 0.1141, 0.997], ["Al", 0.2065, 0.6186, 0.0067], ["O", 0.8475, 0.5898, 0.2748], ["O", 0.213, 0.9478, 0.5139], ["O", 0.9222, 0.4247, 0.1267], ["B", 0.9043, 0.6368, 0.7657], ["O", 0.36, 0.0251, 0.9286], ["O", 0.9569, 0.3846, 0.3547], ["O", 0.3931, 0.2966, 0.7365], ["O", 0.1456, 0.3002, 0.1576], ["B", 0.2593, 0.1163, 0.2963], ["O", 0.9741, 0.1995, 0.186], ["O", 0.2668, 0.6146, 0.4536], ["O", 0.3925, 0.492, 0.7893], ["O", 0.8809, 0.0607, 0.6921], ["O", 0.6335, 0.0825, 0.9744], ["B", 0.7187, 0.1256, 0.0564], ["B", 0.8659, 0.9746, 0.9933], ["O", 0.7348, 0.4364, 0.954], ["O", 0.8979, 0.2046, 0.5237], ["B", 0.9918, 0.5717, 0.5949], ["B", 0.4074, 0.4847, 0.0448], ["B", 0.048, 0.7535, 0.3104], ["O", 0.3402, 0.5762, 0.0418], ["O", 0.1328, 0.3986, 0.8292], ["O", 0.64, 0.745, 0.6753], ["B", 0.1362, 0.7488, 0.1787], ["B", 0.0196, 0.4364, 0.4305], ["O", 0.0016, 0.2753, 0.9718], ["O", 0.1237, 0.414, 0.4617], ["O", 0.2437, 0.1795, 0.0089], ["O", 0.7061, 0.5339, 0.1469], ["O", 0.4548, 0.2171, 0.5287], ["O", 0.6417, 0.8962, 0.498], ["O", 0.6698, 0.6894, 0.9531], ["O", 0.1277, 0.8277, 0.2647], ["O", 0.2944, 0.4262, 0.6249], ["Al", 0.6368, 0.6818, 0.8037], ["Al", 0.3091, 0.2588, 0.1235], ["O", 0.8541, 0.8707, 0.6197], ["O", 0.5219, 0.5062, 0.0073], ["B", 0.3571, 0.415, 0.7165], ["O", 0.6616, 0.5445, 0.3412], ["O", 0.0983, 0.5524, 0.6357], ["Al", 0.5357, 0.0516, 0.0883], ["O", 0.5469, 0.0593, 0.4511], ["Al", 0.6064, 0.6198, 0.0674], ["Al", 0.3536, 0.6401, 0.7858], ["B", 0.6469, 0.0141, 0.4847], ["Al", 0.0548, 0.3833, 0.0623], ["O", 0.3736, 0.8531, 0.4471], ["O", 0.1417, 0.1234, 0.2714], ["O", 0.0944, 0.5271, 0.0557], ["O", 0.3267, 0.1987, 0.2569], ["O", 0.548, 0.7143, 0.1559], ["Al", 0.9582, 0.5794, 0.1414], ["O", 0.7747, 0.4164, 0.6967], ["B", 0.5198, 0.179, 0.4467], ["O", 0.5483, 0.305, 0.8706], ["B", 0.6774, 0.4807, 0.6789]]}, "run_times": ["r²SCAN and HSE06 on the channel's crystal in our DFT code (8 atoms): 279 s on 16 vCPUs (AMD EPYC).", "melt, quench and vibrations of the glass with PET-MAD, 6 runs (130 atoms): 977 to 2,703 s each on 4 vCPUs (AMD EPYC, Intel Xeon).", "r²SCAN relaxation of the glass in our DFT code, 6 runs (130 atoms): 220 to 573 s each on 16 vCPUs (AMD EPYC, Intel Xeon).", "levels of the glass in our DFT code, once with HSE06 and twice with dielectric-dependent PBE0, 6 runs (130 atoms): 246 to 554 s each on 16 vCPUs (AMD EPYC, Intel Xeon).", "melt and quench of the insulator on the channel with PET-MAD, 10 runs (275 atoms): 902 to 1,653 s each on 16 vCPUs (AMD EPYC, Intel Xeon).", "r²SCAN relaxation of the stack in our DFT code, 10 runs (275 atoms): 171 to 714 s each on 16 vCPUs (AMD EPYC, Intel Xeon)."]}